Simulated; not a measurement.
{"formula": "Ba6Sr3Pd", "space_group": "R-3m", "property": "orbital make-up of the electronic states", "method": {"name": "r²SCAN, with Löwdin's projections of the states", "program": "our DFT code", "known_error": "In our tests on 61 crystals, our DFT code and VASP agreed within 0.05 eV on a centre and 1 point on a share nine times in ten, but another choice of orbitals often changes a share by 10 to 60% of itself, and typically moves a centre by 0.1 eV, or by 0.3 for an early metal's d and 0.7 for a metal's p."}, "notes": ["Our DFT code projects the states on free atoms' orbitals, made orthogonal by Löwdin's method, and our own script averages over energy, so counts and shares are approximate."], "caution": "The crystal's structure or ground state is in some doubt; see the notes after the results.", "structure": {"cell": {"a": 13.537, "c": 22.003}, "sites": [["Ba", "18h", 0.1092, 0.8908, 0.0828], ["Ba", "18h", 0.1093, 0.8907, 0.4151], ["Sr", "18h", 0.1084, 0.8916, 0.7526], ["Pd", "3a", 0, 0, 0], ["Pd", "3b", 0, 0, 0.5]], "relaxed_in": "r²SCAN", "starting_structure": "a calculated one from the Alexandria database"}, "values": {"filled_shells": null, "shares_at_the_fermi_level_percent": null}, "ground_state": {"method": "r²SCAN", "program": "our DFT code", "energy_above_hull_meV_per_atom": 0, "magnetic_order": "none", "kind_of_order_is_decided_in_this_method": false}, "notes_on_the_results": {"notes": ["A run for this analysis departs from the ground state's: the energy differs by over 25 meV per atom. So one of the two isn't converged, or they are in different states. For that reason its figures, which follow, don't count as the crystal's values. Filled states per atom, of the shells that this analysis covers, with their centre, and in brackets their mean energies around the 10% and the 90% mark: Ba 5p, 6.0 electrons at −14.62 eV (−14.77 to −14.50); Pd 4d, 9.7 electrons at −3.11 eV (−3.20 to −3.03). Energies are from the Fermi level, and states are counted down to −12 eV, or −17 for Ba 5p. A shell may have gaps between its marks, and a little weight in a distant band can pull either one far out.", "A run for this analysis departs from the ground state's: the energy differs by over 25 meV per atom. So one of the two isn't converged, or they are in different states. For that reason its figures, which follow, don't count as the crystal's values. States at the Fermi level, per eV and per atom of each element: Ba 5d 0.886, Sr 4d 0.789 and Pd 4d 0.051. So the states there are 57% Ba 5d, 25% Sr 4d, 1% Pd 4d and 17% in other orbitals. The d shells of Ba and Sr are wide enough to take in part of their neighbours' states, so their shares can be too high. All the states, of both spins, per eV and atom: 0.930 at the Fermi level. Below it they average 1.065 over 0.3 eV and 0.832 over 1.5 eV, and above it 1.497 and 1.754. Within 1.5 eV of the Fermi level, and averaged over about 0.1 eV, that density is highest (2.04) at +0.55 eV. It is lowest (0.43) at the lower end of that range.", "The remaining notes are on the crystal's structure and ground state.", "No moments are counted, by the atomic spheres and the net moment, but the run that gives the ground state's energy is spin-polarised, which the real crystal may not be. Its spin density's absolute value adds up to 0.50 μB per atom. Other results here may be for a state without spin. A rougher run with a net moment of 2 μB held in the primitive cell lay 30 meV per atom lower, so a state with moments probably lies lower."]}, "run_times": {"this_property": ["Our DFT code, r²SCAN single point with density of states, 8 runs (20 atoms, 7×7×7 k-mesh for the density of states, spin-polarised): from 5.9 min (4×4×4 k-mesh) to 15 min (6×6×6 k-mesh) on 16 vCPUs (AMD EPYC), summing to 83 min.", "Of these, the runs added for the analysis of the shells (methods run: r²SCAN) used 11 vCPU-hours.", "Of these, the runs added for the analysis of the Fermi level (methods run: r²SCAN) used 11 vCPU-hours.", "A calculation may also rest on runs that weren't added for it."]}}